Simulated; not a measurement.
{"material": "amorphous Sn₀.₆Nb₀.₄O₁.₃₄N₀.₅₇ on Si", "family": "amorphous insulators on silicon, germanium and other cubic channels", "design": {"channel": "Si", "host": "Sn", "guest": "Nb", "share": 0.4, "nitrogen": 0.3}, "what": "one periodic stack of amorphous Sn₀.₆Nb₀.₄O₁.₃₄N₀.₅₇ and Si(001), with two interfaces", "formula": "Nb17Sn25N29O65Si88", "method": "A stack is periodic, with two abrupt interfaces on Si(001), and has no native oxide, interlayer, hydrogen or fixed charge. The insulator has just enough extra anions to take the electrons of the faces' cut bonds. The insulator was melted and quenched between the faces by the learned potential PET-MAD, with every mass set to 25 u, under restraints that keep the channel whole, its back bonds free of anions, the anions apart and the film unpolarised. Then r²SCAN relaxed it for up to about eight steps at one k-point, with the channel's inner planes held, and lined up the two sides by the potentials at their atoms. The insulator's edges are medians over 5 cells of the glass alone, which PET-MAD quenched and r²SCAN relaxed. They are from PBE0 with 1/ε∞ of exact exchange, in one snapshot of PET-MAD's zero-point and 300 K vibrations. The channel's edges are HSE06's at r²SCAN's lattice, with the valence edge raised as spin–orbit coupling raises r²SCAN's. The code is our DFT code, but for the channel's lattice and spin–orbit shift and the glass's ε∞, which are VASP's.", "check_against_measurements": {"summary": "This method failed its check, against internal photoemission from one group on 12 channels and photoemission from seven groups on silicon. Between channels, a change in the insulator's conduction edge over the channel's valence edge was 0.68 eV off (root mean square), where 0.5 was allowed and predicting no change gives 0.70. A change of insulator was 0.69 eV off for electrons, against 0.64, and 0.87 for holes, against 0.92. Without silica, both were about twice as far off as predicting no change. Against internal photoemission, the conduction edges of insulators other than silica lay 0.5 eV too low on silicon, on average, and 0.5 eV too high on germanium. Barriers for holes were 0.7 eV too high on average, and Al₂O₃'s and HfO₂'s on silicon 0.9 to 2.3 eV too high. Nine of the alloy channels weren't compared, SiGe among them. The channel's gap, which the barrier for electrons subtracts, is unchecked, as are the density, the permittivity and the bonds.", "properties": {}}, "caveats": ["The potential feels no long-range field, and it sets where the ions near the interface end up, and so the interface's dipole. Melting eight pairs again in r²SCAN moved their mean barriers by up to 0.7 eV, and the standard errors leave that out.", "A stack has a gap if r²SCAN gives it over 0.3 eV at its one k-point. The others are averaged in, and the mean is unsound if they are the majority.", "By our own rule, a cell is partly crystallised if its cations' strongest Bragg peak is over half a perfect crystal's. Glassy ones have 0.15 to 0.4 of it, and some lie between.", "The hybrid's gaps of these glasses can miss those of real films by about 2 eV either way. Silica's is 9.9 eV against a measured 8.9 (Afanas'ev and Stesmans, 2000)."], "this_stack": {"electron_barrier_ev": -0.146, "hole_barrier_ev": 1.993, "r2scan_gap_at_one_k_point_ev": 0.317}, "mean_of_all_stacks": {"electron_barrier_ev": null, "hole_barrier_ev": null, "percent_with_a_gap": 30.0}, "partly_crystallised": false, "strongest_bragg_peak_of_the_cations": 0.179, "mean_atom_of_the_channel_faces": {"bonds_to_insulator_anions": 2.062, "bonds_to_insulator_cations": 0.0, "bonds_along_the_face": 0.0, "share_with_under_four_bonds": 0.0}, "largest_force_left_ev_angstrom": 0.195, "quench_ps": 14.7, "structure_from_learned_potential": {"lattice_angstrom": [[10.88, 0.0, 0.0], [0.0, 10.88, 0.0], [0.0, 0.0, 32.364]], "sites_fractional": [["Si", 0.9851, 0.9706, 0.434], ["Si", 0.2758, 0.2687, 0.4168], ["Si", 0.9791, 0.4771, 0.4214], ["Si", 0.2633, 0.7612, 0.4169], ["Si", 0.465, 0.9838, 0.4173], ["Si", 0.7729, 0.2758, 0.4187], ["Si", 0.4875, 0.4727, 0.4177], ["Si", 0.7725, 0.784, 0.4255], ["Si", 0.1279, 0.3803, 0.3779], ["Si", 0.3711, 0.126, 0.3724], ["Si", 0.1118, 0.8708, 0.3804], ["Si", 0.3772, 0.6197, 0.3775], ["Si", 0.6322, 0.377, 0.3742], ["Si", 0.8854, 0.1201, 0.3838], ["Si", 0.6258, 0.8793, 0.3804], ["Si", 0.8745, 0.6309, 0.3818], ["Si", 0.0029, 0.2468, 0.3382], ["Si", 0.2405, 0.9949, 0.3364], ["Si", 0.9962, 0.7477, 0.3366], ["Si", 0.25, 0.5015, 0.3352], ["Si", 0.5027, 0.251, 0.3345], ["Si", 0.7535, 0.004, 0.3386], ["Si", 0.5041, 0.7503, 0.3373], ["Si", 0.7543, 0.5084, 0.3361], ["Si", 0.125, 0.125, 0.2941], ["Si", 0.375, 0.375, 0.2941], ["Si", 0.125, 0.625, 0.2941], ["Si", 0.375, 0.875, 0.2941], ["Si", 0.625, 0.125, 0.2941], ["Si", 0.875, 0.375, 0.2941], ["Si", 0.625, 0.625, 0.2941], ["Si", 0.875, 0.875, 0.2941], ["Si", 0.0, 0.0, 0.2521], ["Si", 0.25, 0.25, 0.2521], ["Si", 0.0, 0.5, 0.2521], ["Si", 0.25, 0.75, 0.2521], ["Si", 0.5, 0.0, 0.2521], ["Si", 0.75, 0.25, 0.2521], ["Si", 0.5, 0.5, 0.2521], ["Si", 0.75, 0.75, 0.2521], ["Si", 0.125, 0.375, 0.2101], ["Si", 0.375, 0.125, 0.2101], ["Si", 0.125, 0.875, 0.2101], ["Si", 0.375, 0.625, 0.2101], ["Si", 0.625, 0.375, 0.2101], ["Si", 0.875, 0.125, 0.2101], ["Si", 0.625, 0.875, 0.2101], ["Si", 0.875, 0.625, 0.2101], ["Si", 0.0, 0.25, 0.1681], ["Si", 0.25, 0.0, 0.1681], ["Si", 0.0, 0.75, 0.1681], ["Si", 0.25, 0.5, 0.1681], ["Si", 0.5, 0.25, 0.1681], ["Si", 0.75, 0.0, 0.1681], ["Si", 0.5, 0.75, 0.1681], ["Si", 0.75, 0.5, 0.1681], ["Si", 0.125, 0.125, 0.1261], ["Si", 0.375, 0.375, 0.1261], ["Si", 0.125, 0.625, 0.1261], ["Si", 0.375, 0.875, 0.1261], ["Si", 0.625, 0.125, 0.1261], ["Si", 0.875, 0.375, 0.1261], ["Si", 0.625, 0.625, 0.1261], ["Si", 0.875, 0.875, 0.1261], ["Si", 0.9973, 0.001, 0.082], ["Si", 0.2508, 0.2497, 0.0832], ["Si", 0.9957, 0.5054, 0.0855], ["Si", 0.2501, 0.7461, 0.0827], ["Si", 0.5038, 0.9974, 0.0835], ["Si", 0.7416, 0.2577, 0.0827], ["Si", 0.4955, 0.5011, 0.0808], ["Si", 0.7509, 0.7472, 0.0831], ["Si", 0.121, 0.3833, 0.0454], ["Si", 0.3796, 0.1225, 0.0418], ["Si", 0.1245, 0.8714, 0.041], ["Si", 0.3606, 0.6131, 0.0365], ["Si", 0.6185, 0.3817, 0.036], ["Si", 0.8679, 0.1326, 0.0419], ["Si", 0.6175, 0.8581, 0.0394], ["Si", 0.8769, 0.6261, 0.0402], ["Si", 0.9797, 0.2785, 0.0052], ["Si", 0.2785, 0.9701, 0.0019], ["Si", 0.0145, 0.7371, 0.9963], ["Si", 0.2024, 0.5132, 0.9933], ["Si", 0.5046, 0.2343, 0.9945], ["Si", 0.7413, 0.0602, 0.9879], ["Si", 0.4739, 0.754, 0.997], ["Si", 0.7756, 0.4863, 0.9949], ["O", 0.5583, 0.1715, 0.8017], ["N", 0.4048, 0.347, 0.436], ["O", 0.2965, 0.4422, 0.6881], ["O", 0.1122, 0.6287, 0.9818], ["O", 0.759, 0.311, 0.8365], ["N", 0.2969, 0.8433, 0.5365], ["Nb", 0.8085, 0.416, 0.7099], ["O", 0.2772, 0.6915, 0.8083], ["O", 0.9574, 0.1166, 0.6894], ["O", 0.5546, 0.4809, 0.9033], ["N", 0.7507, 0.7958, 0.8965], ["Sn", 0.9116, 0.2912, 0.9219], ["O", 0.6841, 0.2164, 0.4537], ["O", 0.9905, 0.7707, 0.7254], ["O", 0.0574, 0.7869, 0.6319], ["O", 0.2734, 0.1083, 0.5301], ["O", 0.4336, 0.9642, 0.7586], ["O", 0.783, 0.2578, 0.7329], ["O", 0.0009, 0.5972, 0.5372], ["Sn", 0.1556, 0.752, 0.7569], ["O", 0.3142, 0.3031, 0.5808], ["Sn", 0.6428, 0.6293, 0.6585], ["O", 0.1202, 0.5696, 0.7697], ["O", 0.0266, 0.9358, 0.8761], ["O", 0.4438, 0.4925, 0.6295], ["N", 0.4959, 0.6595, 0.6936], ["O", 0.815, 0.4926, 0.7645], ["N", 0.6947, 0.9209, 0.7087], ["O", 0.8379, 0.0454, 0.853], ["Sn", 0.4441, 0.3107, 0.7804], ["Nb", 0.1586, 0.4578, 0.7238], ["O", 0.4539, 0.947, 0.681], ["Sn", 0.4719, 0.8297, 0.5765], ["O", 0.605, 0.966, 0.8353], ["Sn", 0.2242, 0.2389, 0.9486], ["Nb", 0.8764, 0.8997, 0.9153], ["O", 0.3469, 0.1833, 0.6532], ["Nb", 0.6347, 0.1723, 0.5686], ["O", 0.8391, 0.8352, 0.8014], ["N", 0.4705, 0.2393, 0.7219], ["Sn", 0.3343, 0.1214, 0.594], ["Nb", 0.144, 0.611, 0.5047], ["O", 0.2536, 0.8068, 0.9104], ["N", 0.3385, 0.7744, 0.6195], ["Sn", 0.4885, 0.8115, 0.7297], ["O", 0.6168, 0.7939, 0.6208], ["Sn", 0.4637, 0.3391, 0.6678], ["N", 0.8592, 0.8913, 0.4523], ["Sn", 0.4401, 0.0287, 0.8151], ["N", 0.6562, 0.4349, 0.6798], ["Sn", 0.3311, 0.6293, 0.6633], ["N", 0.7423, 0.5516, 0.5264], ["Nb", 0.7448, 0.8746, 0.513], ["N", 0.201, 0.7614, 0.5399], ["O", 0.6217, 0.1475, 0.9805], ["O", 0.5395, 0.2558, 0.5296], ["Sn", 0.1042, 0.1845, 0.5064], ["O", 0.3041, 0.768, 0.7236], ["N", 0.717, 0.5966, 0.8496], ["N", 0.7985, 0.6515, 0.6933], ["O", 0.3152, 0.1566, 0.7923], ["O", 0.2335, 0.0358, 0.9588], ["N", 0.5092, 0.7302, 0.8675], ["Sn", 0.7985, 0.7837, 0.7402], ["O", 0.6274, 0.7557, 0.772], ["Nb", 0.2395, 0.5079, 0.8214], ["O", 0.0555, 0.5385, 0.459], ["Sn", 0.7855, 0.0858, 0.7117], ["Nb", 0.8529, 0.6309, 0.5657], ["O", 0.0803, 0.0084, 0.4719], ["O", 0.9066, 0.0282, 0.7598], ["O", 0.3804, 0.869, 0.9871], ["Sn", 0.6738, 0.7866, 0.8353], ["O", 0.8552, 0.3243, 0.6538], ["O", 0.1152, 0.2918, 0.7345], ["Sn", 0.6866, 0.1429, 0.8463], ["N", 0.953, 0.8138, 0.9559], ["O", 0.2993, 0.434, 0.7686], ["N", 0.3481, 0.8854, 0.4307], ["N", 0.4105, 0.2669, 0.9533], ["Nb", 0.065, 0.1238, 0.7385], ["O", 0.4689, 0.5651, 0.5467], ["Nb", 0.3401, 0.4716, 0.5763], ["O", 0.7455, 0.0866, 0.6458], ["Sn", 0.197, 0.2336, 0.8341], ["O", 0.6933, 0.5519, 0.6038], ["O", 0.2859, 0.571, 0.8736], ["N", 0.5858, 0.7936, 0.528], ["Sn", 0.4583, 0.3286, 0.8949], ["O", 0.1564, 0.6192, 0.6883], ["O", 0.9858, 0.4734, 0.7003], ["Nb", 0.5976, 0.6168, 0.5089], ["O", 0.6966, 0.9238, 0.0016], ["Nb", 0.187, 0.8336, 0.5983], ["O", 0.8087, 0.0486, 0.943], ["O", 0.2276, 0.5548, 0.6054], ["Nb", 0.6362, 0.6315, 0.9105], ["N", 0.846, 0.8018, 0.5513], ["O", 0.064, 0.1252, 0.8048], ["O", 0.3215, 0.9306, 0.8479], ["Nb", 0.7207, 0.3784, 0.6181], ["O", 0.2229, 0.7048, 0.4611], ["N", 0.8719, 0.3705, 0.9803], ["Sn", 0.6098, 0.9589, 0.6484], ["O", 0.2181, 0.4306, 0.9523], ["N", 0.0462, 0.215, 0.9622], ["N", 0.5046, 0.0209, 0.5919], ["Nb", 0.342, 0.7396, 0.8645], ["Nb", 0.719, 0.464, 0.8129], ["N", 0.7809, 0.2645, 0.576], ["O", 0.246, 0.4868, 0.5219], ["O", 0.7122, 0.0309, 0.5357], ["Sn", 0.9268, 0.1625, 0.6231], ["Sn", 0.3072, 0.9719, 0.4879], ["O", 0.7414, 0.562, 0.9523], ["O", 0.9223, 0.579, 0.617], ["O", 0.5666, 0.184, 0.8885], ["N", 0.1899, 0.0347, 0.7199], ["N", 0.4741, 0.0475, 0.4666], ["Sn", 0.3649, 0.0871, 0.7099], ["O", 0.2186, 0.1954, 0.4553], ["O", 0.1921, 0.0073, 0.603], ["N", 0.3607, 0.3568, 0.8399], ["O", 0.5461, 0.5355, 0.4584], ["N", 0.5733, 0.2748, 0.6162], ["Sn", 0.2015, 0.9762, 0.8984], ["Sn", 0.5111, 0.2264, 0.4706], ["O", 0.5652, 0.4474, 0.7893], ["O", 0.6968, 0.7348, 0.4658], ["O", 0.1081, 0.3985, 0.8318], ["N", 0.2196, 0.1604, 0.8895], ["Sn", 0.9796, 0.6574, 0.6704], ["Nb", 0.9618, 0.9705, 0.8155], ["O", 0.5351, 0.7041, 0.9544], ["O", 0.0906, 0.8718, 0.7978], ["N", 0.8808, 0.37, 0.4341]]}, "structure_after_r2scan": {"lattice_angstrom": [[10.88, 0.0, 0.0], [0.0, 10.88, 0.0], [0.0, 0.0, 32.364]], "sites_fractional": [["Si", 0.9707, 0.9799, 0.4351], ["Si", 0.2824, 0.2617, 0.4184], ["Si", 0.992, 0.4793, 0.4223], ["Si", 0.2625, 0.7698, 0.42], ["Si", 0.4751, 0.9815, 0.4178], ["Si", 0.7745, 0.2839, 0.4209], ["Si", 0.4883, 0.4705, 0.4208], ["Si", 0.7703, 0.778, 0.4252], ["Si", 0.1343, 0.3742, 0.3789], ["Si", 0.3773, 0.1236, 0.3733], ["Si", 0.111, 0.8786, 0.3822], ["Si", 0.3742, 0.6198, 0.3807], ["Si", 0.631, 0.3805, 0.375], ["Si", 0.8795, 0.1221, 0.3834], ["Si", 0.6277, 0.8739, 0.3795], ["Si", 0.8802, 0.6314, 0.3826], ["Si", 0.0027, 0.2467, 0.339], ["Si", 0.2422, 0.9966, 0.3372], ["Si", 0.9997, 0.7511, 0.3373], ["Si", 0.2509, 0.5012, 0.3363], ["Si", 0.5046, 0.2519, 0.3348], ["Si", 0.7522, 0.0032, 0.3382], ["Si", 0.5011, 0.7472, 0.3381], ["Si", 0.757, 0.5092, 0.3372], ["Si", 0.125, 0.125, 0.2941], ["Si", 0.375, 0.375, 0.2941], ["Si", 0.125, 0.625, 0.2941], ["Si", 0.375, 0.875, 0.2941], ["Si", 0.625, 0.125, 0.2941], ["Si", 0.875, 0.375, 0.2941], ["Si", 0.625, 0.625, 0.2941], ["Si", 0.875, 0.875, 0.2941], ["Si", 0.0, 0.0, 0.2521], ["Si", 0.25, 0.25, 0.2521], ["Si", 0.0, 0.5, 0.2521], ["Si", 0.25, 0.75, 0.2521], ["Si", 0.5, 0.0, 0.2521], ["Si", 0.75, 0.25, 0.2521], ["Si", 0.5, 0.5, 0.2521], ["Si", 0.75, 0.75, 0.2521], ["Si", 0.125, 0.375, 0.2101], ["Si", 0.375, 0.125, 0.2101], ["Si", 0.125, 0.875, 0.2101], ["Si", 0.375, 0.625, 0.2101], ["Si", 0.625, 0.375, 0.2101], ["Si", 0.875, 0.125, 0.2101], ["Si", 0.625, 0.875, 0.2101], ["Si", 0.875, 0.625, 0.2101], ["Si", 0.0, 0.25, 0.1681], ["Si", 0.25, 0.0, 0.1681], ["Si", 0.0, 0.75, 0.1681], ["Si", 0.25, 0.5, 0.1681], ["Si", 0.5, 0.25, 0.1681], ["Si", 0.75, 0.0, 0.1681], ["Si", 0.5, 0.75, 0.1681], ["Si", 0.75, 0.5, 0.1681], ["Si", 0.125, 0.125, 0.1261], ["Si", 0.375, 0.375, 0.1261], ["Si", 0.125, 0.625, 0.1261], ["Si", 0.375, 0.875, 0.1261], ["Si", 0.625, 0.125, 0.1261], ["Si", 0.875, 0.375, 0.1261], ["Si", 0.625, 0.625, 0.1261], ["Si", 0.875, 0.875, 0.1261], ["Si", 0.9979, 0.001, 0.0825], ["Si", 0.2505, 0.2502, 0.0839], ["Si", 0.9969, 0.5042, 0.086], ["Si", 0.2511, 0.7456, 0.0833], ["Si", 0.5044, 0.9971, 0.084], ["Si", 0.7443, 0.2555, 0.0826], ["Si", 0.4959, 0.5009, 0.0813], ["Si", 0.7505, 0.7488, 0.0845], ["Si", 0.1194, 0.3787, 0.0456], ["Si", 0.3793, 0.1242, 0.043], ["Si", 0.1257, 0.8719, 0.0422], ["Si", 0.3609, 0.6125, 0.0369], ["Si", 0.62, 0.3809, 0.037], ["Si", 0.8694, 0.129, 0.0414], ["Si", 0.617, 0.8573, 0.0414], ["Si", 0.877, 0.629, 0.0424], ["Si", 0.9781, 0.2761, 0.0046], ["Si", 0.2795, 0.971, 0.004], ["Si", 0.0171, 0.7353, 0.9995], ["Si", 0.2046, 0.5117, 0.9959], ["Si", 0.5088, 0.233, 0.9969], ["Si", 0.7406, 0.0544, 0.9887], ["Si", 0.4736, 0.7555, 0.9992], ["Si", 0.7755, 0.4899, 0.999], ["O", 0.5695, 0.1688, 0.8049], ["N", 0.4069, 0.3438, 0.439], ["O", 0.3125, 0.4341, 0.6903], ["O", 0.1104, 0.6249, 0.9842], ["O", 0.7659, 0.3104, 0.8433], ["N", 0.3232, 0.8284, 0.5425], ["Nb", 0.8232, 0.4102, 0.7116], ["O", 0.2849, 0.6901, 0.812], ["O", 0.9805, 0.1119, 0.6895], ["O", 0.5649, 0.4823, 0.9048], ["N", 0.7581, 0.7884, 0.8979], ["Sn", 0.9619, 0.3801, 0.9241], ["O", 0.6947, 0.2342, 0.4596], ["O", 0.0027, 0.7641, 0.7288], ["O", 0.0695, 0.7872, 0.6371], ["O", 0.295, 0.093, 0.5313], ["O", 0.4507, 0.962, 0.761], ["O", 0.8, 0.2497, 0.7333], ["O", 0.0177, 0.5997, 0.5402], ["Sn", 0.1635, 0.7507, 0.7615], ["O", 0.3349, 0.2954, 0.5817], ["Sn", 0.6542, 0.6193, 0.6618], ["O", 0.1339, 0.5668, 0.7721], ["O", 0.0337, 0.9405, 0.8791], ["O", 0.4614, 0.4835, 0.6312], ["N", 0.503, 0.6529, 0.6957], ["O", 0.8251, 0.4809, 0.7666], ["N", 0.719, 0.9194, 0.709], ["O", 0.8457, 0.0459, 0.8534], ["Sn", 0.4559, 0.3069, 0.7826], ["Nb", 0.1755, 0.4551, 0.7257], ["O", 0.4741, 0.9417, 0.6841], ["Sn", 0.4873, 0.8119, 0.5804], ["O", 0.6137, 0.9631, 0.8394], ["Sn", 0.2286, 0.239, 0.9509], ["Nb", 0.8842, 0.8975, 0.9174], ["O", 0.3667, 0.1755, 0.6542], ["Nb", 0.6493, 0.1621, 0.569], ["O", 0.8447, 0.8372, 0.8023], ["N", 0.4828, 0.2362, 0.7243], ["Sn", 0.3534, 0.1131, 0.5943], ["Nb", 0.1543, 0.6117, 0.5066], ["O", 0.2586, 0.8072, 0.9133], ["N", 0.3495, 0.7705, 0.624], ["Sn", 0.4918, 0.8041, 0.7319], ["O", 0.6336, 0.7842, 0.6246], ["Sn", 0.4833, 0.3308, 0.6691], ["N", 0.8521, 0.8879, 0.4523], ["Sn", 0.4512, 0.0251, 0.8174], ["N", 0.67, 0.4294, 0.6824], ["Sn", 0.344, 0.6158, 0.6619], ["N", 0.7576, 0.5444, 0.5291], ["Nb", 0.7543, 0.8689, 0.5128], ["N", 0.2136, 0.762, 0.546], ["O", 0.6231, 0.1444, 0.9823], ["O", 0.5448, 0.2413, 0.5322], ["Sn", 0.1194, 0.1765, 0.5069], ["O", 0.3109, 0.7683, 0.7292], ["N", 0.7239, 0.596, 0.8499], ["N", 0.8111, 0.6458, 0.6965], ["O", 0.3286, 0.156, 0.7957], ["O", 0.2302, 0.0362, 0.9609], ["N", 0.5151, 0.7315, 0.8698], ["Sn", 0.8084, 0.7802, 0.7419], ["O", 0.6342, 0.7558, 0.7729], ["Nb", 0.2513, 0.5058, 0.8236], ["O", 0.0711, 0.5307, 0.4615], ["Sn", 0.8091, 0.0802, 0.7108], ["Nb", 0.8642, 0.6303, 0.5676], ["O", 0.0468, 0.0266, 0.4746], ["O", 0.9255, 0.0267, 0.761], ["O", 0.3824, 0.8719, 0.9887], ["Sn", 0.6806, 0.7834, 0.8368], ["O", 0.8705, 0.3206, 0.6541], ["O", 0.1298, 0.2894, 0.7369], ["Sn", 0.6925, 0.142, 0.851], ["N", 0.9574, 0.814, 0.9585], ["O", 0.3126, 0.4315, 0.7705], ["N", 0.362, 0.8825, 0.4345], ["N", 0.4141, 0.2703, 0.9559], ["Nb", 0.0819, 0.1217, 0.7401], ["O", 0.49, 0.5586, 0.5508], ["Nb", 0.3569, 0.4634, 0.5759], ["O", 0.7685, 0.0773, 0.6454], ["Sn", 0.2086, 0.2324, 0.8364], ["O", 0.7093, 0.5468, 0.6066], ["O", 0.2937, 0.5679, 0.8767], ["N", 0.5942, 0.7897, 0.5285], ["Sn", 0.4657, 0.3324, 0.8981], ["O", 0.1722, 0.6119, 0.6898], ["O", 0.9994, 0.4715, 0.7028], ["Nb", 0.6139, 0.6107, 0.51], ["O", 0.6946, 0.9189, 0.0027], ["Nb", 0.1976, 0.8341, 0.6024], ["O", 0.8054, 0.0378, 0.9436], ["O", 0.2457, 0.5412, 0.6081], ["Nb", 0.6424, 0.6368, 0.9139], ["N", 0.8572, 0.7989, 0.552], ["O", 0.0781, 0.1222, 0.8067], ["O", 0.33, 0.9297, 0.8503], ["Nb", 0.737, 0.3708, 0.6175], ["O", 0.2156, 0.724, 0.4653], ["N", 0.8778, 0.3817, 0.983], ["Sn", 0.6281, 0.9524, 0.6497], ["O", 0.22, 0.4331, 0.9534], ["N", 0.0472, 0.2316, 0.9591], ["N", 0.5231, 0.0105, 0.5947], ["Nb", 0.3474, 0.7368, 0.8682], ["Nb", 0.7296, 0.4585, 0.8156], ["N", 0.7934, 0.2613, 0.5753], ["O", 0.2638, 0.4922, 0.5237], ["O", 0.724, 0.0238, 0.5376], ["Sn", 0.9444, 0.1605, 0.6232], ["Sn", 0.3547, 0.9517, 0.4946], ["O", 0.7428, 0.5677, 0.9563], ["O", 0.9353, 0.5821, 0.6193], ["O", 0.5678, 0.1827, 0.8914], ["N", 0.2083, 0.0307, 0.7243], ["N", 0.5042, 0.0408, 0.467], ["Sn", 0.3816, 0.0824, 0.711], ["O", 0.2291, 0.1819, 0.4559], ["O", 0.2078, 0.0077, 0.6069], ["N", 0.3711, 0.3584, 0.8421], ["O", 0.5527, 0.5226, 0.4625], ["N", 0.5949, 0.2634, 0.6195], ["Sn", 0.2091, 0.9768, 0.9003], ["Sn", 0.5192, 0.2236, 0.4717], ["O", 0.5764, 0.4425, 0.7919], ["O", 0.7006, 0.724, 0.4662], ["O", 0.1192, 0.3971, 0.8337], ["N", 0.2329, 0.1602, 0.8916], ["Sn", 0.9932, 0.6536, 0.6732], ["Nb", 0.9697, 0.972, 0.8176], ["O", 0.5354, 0.707, 0.9561], ["O", 0.0958, 0.864, 0.8033], ["N", 0.8844, 0.379, 0.4328]]}, "definitions": "The barrier for holes is the channel's valence edge less the insulator's, and that for electrons is the insulator's conduction edge less the channel's. By our own rule, the glass's valence edge passes over one filled level for every 20 anions, which in oxides usually puts it 0.2 to 0.7 eV under the highest, and with nitrogen can put it further. Its conduction edge passes over up to as many empty levels that are spread over fewer than ten atoms.", "notes_on_the_results": {"why_null": "Most of this design's stacks have no gap, so charge can cross their interfaces and pin the line-up. The mean barriers are left null, as are those of each stack with no gap."}, "run_times": ["r²SCAN and HSE06 on the channel's crystal in our DFT code (8 atoms): 26 s on 16 vCPUs (Intel Xeon).", "melt, quench and vibrations of the glass with PET-MAD, 6 runs (108 atoms): 4,852 to 5,040 s each on 4 vCPUs (AMD EPYC).", "r²SCAN relaxation of the glass in our DFT code, 5 runs (108 atoms): 619 to 843 s each on 16 vCPUs (AMD EPYC, Intel Xeon).", "levels of the glass in our DFT code, once with HSE06 and twice with dielectric-dependent PBE0, 5 runs (108 atoms): 309 to 1,122 s each on 16 vCPUs (AMD EPYC, Intel Xeon).", "r²SCAN relaxation of the glass in our DFT code, with no result: 568 s on 16 vCPUs (AMD EPYC).", "melt and quench of the insulator on the channel with PET-MAD, 10 runs (224 atoms): 521 to 1,847 s each on 16 vCPUs (AMD EPYC, Intel Xeon).", "r²SCAN relaxation of the stack in our DFT code, 10 runs (224 atoms): 160 to 383 s each on 16 vCPUs (AMD EPYC, Intel Xeon)."]}